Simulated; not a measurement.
{"formula": "Co3O4", "space_group": "Fd-3m", "property": "the optical frequencies, with the atoms that move in each", "method": {"name": "lattice dynamics at Γ, starting from the crystal as relaxed in revPBE", "program": "our DFT code", "run_in": "revPBE", "as_run": ["Our DFT code calculated the vibrations at Γ by perturbation theory in revPBE, for the relaxed crystal, in its magnetic order."], "in_general": "The harmonic frequencies at the zone centre of the primitive cell are calculated in the ground state's own method and magnetic order, for a metal or an insulator. They leave out the longitudinal shift, anharmonicity and the rest of the zone, so they can't show that a crystal is stable. Against 15 or more crystals' measurements, r²SCAN's and HSE06's highest frequency was typically 2 or 3% off, more if soft. Our DFT code gives the force constants, or VASP the forces on displaced atoms, from which our own scripts take them. The scripts impose the crystal's symmetry and the acoustic sum rule, and find the modes."}, "notes": ["Our DFT code calculated the vibrations at Γ by perturbation theory in revPBE, for the relaxed crystal, in its magnetic order."], "values": {"lowest_optical_vibration_at_Γ_in_cm⁻¹": 178, "highest_vibration_at_Γ_without_the_longitudinal_shift_in_cm⁻¹": 608}, "structure": {"origin_choice": 2, "cell": {"a": 8.161}, "sites": [["Co", "8a", 0.125, 0.125, 0.125], ["Co", "16d", 0.5, 0.5, 0.5], ["O", "32e", 0.263, 0.263, 0.263]], "relaxed_in": "revPBE", "starting_structure": "a measured one from the Crystallography Open Database"}, "notes_on_the_results": {"notes": ["Optical vibrations at Γ in cm⁻¹, each with the element that has the largest share of its kinetic energy: 178 (×3, 93% Co), 207 (×3, 89% Co), 225 (×3, 82% Co), 328 (×2, 99% Co), 356 (×3, 93% Co), 408 (×3, 100% O), 433 (100% Co), 437 (×2, 100% O), 470 (×3, 95% O), 470 (×3, 82% O), 496 (×2, 99% O), 508 (×3, 67% O), 549 (×3, 98% O), 571 (×3, 89% O), 603 (100% O), 608 (100% O). In a polar crystal these are the transverse frequencies.", "Each element's frequency in cm⁻¹, if one of its atoms moved in every primitive cell, all in step, with the other atoms held, as a root mean square over sites and directions: Co 300 and O 484. The root mean square of all the frequencies at Γ, with the three acoustic ones as zero, is 415 cm⁻¹."]}, "run_times": {"this_calculation": ["Our DFT code, revPBE DFPT Γ-point phonons with their ground state (14 atoms, 7×7×7 k-mesh, spin-polarised): 4.6 min on 16 vCPUs (AMD EPYC)."]}}